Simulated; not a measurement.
{"formula": "Ba7SbSe5", "space_group": "Cmcm", "property": "orbital make-up of the electronic states", "method": {"name": "r²SCAN+rVV10, with Löwdin's projections of the states", "program": "our DFT code", "known_error": "In our tests on 61 crystals, our DFT code and VASP agreed within 0.05 eV on a centre and 1 point on a share nine times in ten, but another choice of orbitals often changes a share by 10 to 60% of itself, and typically moves a centre by 0.1 eV, or by 0.3 for an early metal's d and 0.7 for a metal's p."}, "notes": ["Our DFT code projects the states on free atoms' orbitals, made orthogonal by Löwdin's method, and our own script averages over energy, so counts and shares are approximate.", "A shell's centre is the mean energy of the middle 80% of its filled states, over all its element's atoms, and its marks are the means around their 10% and 90% points. Its count includes its share of the bonds, so a formally empty shell has one too.", "Energies are from the Fermi level, and states are counted down to −17 eV. A shell may have gaps between its marks, so its centre is a mean and needn't be a level. Weight in a distant band can pull a mark far out, and the centre too.", "Densities of states are of both spins, and are converged to about 5%, except beside narrow peaks and in dips. Those at the Fermi level are averaged over about 0.1 eV, so beside a steep edge they take in its tail.", "The rest of the states lies in shells that aren't named, such as most elements' outer s, or in no orbital, as between the atoms. Most metals' empty p shells aren't projected on, so their neighbours' counts and shares take in part of that weight.", "The empty d shell of Ba is projected on for the shares, and not for the counts.", "The d shell of Ba is wide enough to take in part of the neighbours' states, so its weight at the Fermi level can be too high.", "These states are calculated without spin–orbit coupling, which would split Ba 5p, Sb 5p and Se 4p.", "The remaining notes are on the crystal's structure and ground state.", "r²SCAN+rVV10 can give a metal moments that are too large, or that the real one lacks, and can choose the wrong order."], "caution": "The crystal's structure or ground state is in some doubt; see the notes after the results.", "values": {"filled_shells": {"Ba 5p": {"electrons_per_atom": 6.0, "centre_eV": -14.33, "lower_mark_eV": -14.9, "upper_mark_eV": -13.5}, "Sb 5s": {"electrons_per_atom": 1.8, "centre_eV": -8.49, "lower_mark_eV": -8.6, "upper_mark_eV": -8.4}, "Sb 5p": {"electrons_per_atom": 5.0, "centre_eV": -1.69, "lower_mark_eV": -2.2, "upper_mark_eV": -1.2}, "Se 4p": {"electrons_per_atom": 5.5, "centre_eV": -3.32, "lower_mark_eV": -3.9, "upper_mark_eV": -2.9}}, "states_at_the_fermi_level_per_eV_per_atom": 0.13, "mean_states_per_eV_per_atom_in_ranges_from_the_fermi_level": {"−1.5 to 0 eV": 0.099, "−0.3 to 0 eV": 0.25, "0 to 0.3 eV": 0.15, "0 to 1.5 eV": 0.48}, "shares_at_the_fermi_level_percent": {"Ba 5d": 75, "Se 4p": 3, "Sb 5p": 3, "the rest": 18}, "states_at_the_fermi_level_per_eV_per_atom_of_its_element": {"Ba 5d": 0.18, "Sb 5s": 0.005, "Sb 5p": 0.054, "Se 4p": 0.012}}, "structure": {"cell": {"a": 4.737, "b": 15.345, "c": 27.574}, "sites": [["Ba", "4c", 0, 0.4626, 0.25], ["Ba", "8f", 0, 0.0906, 0.6093], ["Ba", "8f", 0, 0.1813, 0.178], ["Ba", "8f", 0, 0.3639, 0.5351], ["Sb", "4c", 0, 0.7962, 0.25], ["Se", "4a", 0, 0, 0], ["Se", "8f", 0, 0.2731, 0.0728], ["Se", "8f", 0, 0.4558, 0.6412]], "relaxed_in": "r²SCAN+rVV10", "starting_structure": "a calculated one from the Alexandria database"}, "ground_state": {"method": "r²SCAN+rVV10", "program": "our DFT code", "energy_above_hull_meV_per_atom": 28, "magnetic_order": "ferromagnetic", "kind_of_order_is_decided_in_this_method": false}, "notes_on_the_results": {"notes": ["Within 1.5 eV of the Fermi level the density of states, per eV and atom and averaged over about 0.1 eV, is highest (0.79) at +1.10 eV. Unaveraged, it is under 0.002, as in a gap or a very light band, from about −0.90 to −0.35 eV.", "The remaining notes are on the crystal's structure and ground state.", "The magnetic order is undecided, since a rougher run with opposed spins, which are slight within the atomic spheres, ended near or below parallel spins and wasn't followed up.", "The ground state's bands, in r²SCAN+rVV10, touch or overlap only slightly, and that functional can close a real gap."]}, "run_times": {"this_property": ["Our DFT code, r²SCAN+rVV10 single point with density of states, 2 runs (26 atoms, 192 k-points, 675-point k-mesh for the density of states, spin-polarised): 13 to 15 min each on 16 vCPUs (AMD EPYC).", "Of these, the runs added for the analysis of the shells (methods run: r²SCAN+rVV10) used 4.0 vCPU-hours.", "Of these, the runs added for the analysis of the Fermi level (methods run: r²SCAN+rVV10) used 3.4 vCPU-hours.", "A calculation may also rest on runs that weren't added for it."]}}